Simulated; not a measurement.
{"formula": "FeNi2Pt", "space_group": "I4/mmm", "property": "magnetic ground state among collinear orders", "method": {"name": "r²SCAN", "program": "dft", "known_error": "On metals of V to Ni other than oxides and halides in our tests, it told rightly whether a magnet has a net moment or is an antiferromagnet in 82 of 96, made strong magnets' net moments 14% too large on average, and gave moments to 13 of 22 that have no magnetic order. Its competing phases and elements may have used any of our builds. Put on one zero, their energies agreed within 0.13 meV per atom in nine of ten, but about one magnetic run in fifty ended in another state."}, "notes": ["The moments are spins alone, and a site's is that within a sphere whose radius is about 0.4 of its atom's shortest bond.", "The values with spin–orbit coupling rest on a further run, with no atom moved and the spins started along c. All the others leave it out.", "Moments that are too large can reverse the polarisation's sign, as they do in iron.", "r²SCAN puts the magnetic metals Cr, Fe and Co too low in energy beside many of their compounds, so one that has been made can seem unstable, most of all where that element is among its competing phases.", "In our tests r²SCAN made most magnetic metals' net moments too large, a few by over half. A weak moment can be several times too large, and even a large one may not be real."], "caution": "Some of these results are doubtful; see the notes after them.", "structure": {"cell": {"a": 3.666, "c": 7.286}, "sites": [["Fe", "2a", 0, 0, 0], ["Ni", "4d", 0, 0.5, 0.25], ["Pt", "2b", 0, 0, 0.5]], "relaxed_in": "r²SCAN", "starting_structure": "a calculated one from the Alexandria database"}, "values": {"magnetic_order": "ferromagnetic", "kind_of_order_is_decided_in_this_method": true, "net_moment_μB_per_formula_unit": 5.06, "magnetisation_T": 1.21, "site_moments_μB": {"Fe": 3.26, "Ni": 0.84, "Pt": 0.38}, "spin_polarisation_at_fermi_level_percent": -66, "with_spin_orbit": {"sizes_of_spin_moments_μB": {"Fe": 3.26, "Ni": 0.83, "Pt": 0.37}, "net_spin_moment_μB_per_formula_unit": 5.03}, "without_it_on_the_same_k_points": {"sizes_of_spin_moments_μB": {"Fe": 3.26, "Ni": 0.84, "Pt": 0.37}, "net_spin_moment_μB_per_formula_unit": 5.05}, "list_of_orders": [{"order": "parallel spins", "energy_meV_per_magnetic_atom": 0}, {"order": "spins opposed in none of the Fe–Fe pairs at 3.67 Å and half at 4.47 Å", "energy_meV_per_magnetic_atom": 66}, {"order": "spins opposed in half of the Fe–Fe pairs at 3.67 Å and 1/4 at 4.47 Å", "energy_meV_per_magnetic_atom": 84}, {"order": "spins opposed in half of the Fe–Fe pairs at 3.67 Å and half at 4.47 Å", "energy_meV_per_magnetic_atom": 107}, {"order": "spins opposed in all of the Fe–Fe pairs at 3.67 Å and half at 4.47 Å", "energy_meV_per_magnetic_atom": 151}]}, "ground_state": {"method": "r²SCAN", "program": "dft", "energy_above_hull_meV_per_atom": 51}, "notes_on_the_results": {"notes": ["By their coarse meshes of k-points, the list's energies can be several meV off.", "The polarisation is averaged over about 0.1 eV, and is negative since it favours the minority spin.", "The crystal lies 51 meV per atom above another structure of this formula, one from Alexandria in space group P4/mmm.", "This is the lowest state found from ten collinear starts. The list's distances and energies, per Fe or Ni atom, are from rougher runs with fewer k-points, on the structure relaxed from parallel spins. With the two compared states relaxed and with the full k-points, the best other state of short period (spins opposed in half of the pairs at 3.67 Å and half at 4.47 Å) lies 104 meV per Fe or Ni atom higher. An order that turns over less often, as with two layers up and two down, or unevenly, as with one spin in four, lies closer to parallel spins, at +66 meV per Fe or Ni atom in the rougher runs, but isn't counted as the best other state. At least one more order whose period is longer than the shortest in its direction lies closer too, and isn't counted either. The list leaves out further states, from +126 up."]}}